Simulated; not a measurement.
{"formula": "Tl2AgMnCl5", "space_group": "Cmc2_1", "property": "magnetic ground state among collinear orders", "method": {"name": "r²SCAN+U+rVV10 (U = 1.7 eV on Mn)", "program": "dft", "known_error": "On oxides and halides with a U in our tests, it told rightly whether a magnet has a net moment or is an antiferromagnet in 158 of 184, missed measured ordered moments by 0.3 μB on average, and gave an order to 10 of 11 that really have none. Its competing phases and elements may have used any of our builds. Put on one zero, their energies agreed within 0.13 meV per atom in nine of ten, but about one magnetic run in fifty ended in another state."}, "notes": ["The moments are spins alone, and a site's is that within a sphere whose radius is about 0.4 of its atom's shortest bond.", "A label such as Cl2 counts that element's sites, in the structure's order.", "The values with spin–orbit coupling rest on a further run, with no atom moved and the spins started along c. All the others leave it out.", "In our tests on five chlorides and bromides, the gap in r²SCAN with a U was up to 1.5 eV too narrow.", "With spin–orbit coupling a gap in r²SCAN+U+rVV10 is usually too narrow, so it needn't be nearer the real one than the gap without."], "caution": "Some of these results are doubtful; see the notes after them.", "structure": {"cell": {"a": 3.89, "b": 17.636, "c": 13.372}, "sites": [["Tl", "4a", 0, 0.1082, 0], ["Tl", "4a", 0, 0.1399, 0.3861], ["Ag", "4a", 0, 0.4956, 0.2261], ["Mn", "4a", 0, 0.2039, 0.677], ["Cl", "4a", 0, 0.0636, 0.6298], ["Cl", "4a", 0, 0.2829, 0.0502], ["Cl", "4a", 0, 0.3133, 0.302], ["Cl", "4a", 0, 0.3488, 0.6904], ["Cl", "4a", 0, 0.4924, 0.9117]], "relaxed_in": "r²SCAN+U+rVV10 (U = 1.7 eV on Mn)", "starting_structure": "a calculated one from the Alexandria database"}, "values": {"magnetic_order": "antiferromagnetic", "kind_of_order_is_decided_in_this_method": true, "net_moment_μB_per_formula_unit": 0.0, "site_moments_μB": {"Mn": [4.51, -4.51], "Cl2": [0.04, -0.04], "Cl3": [0.04, -0.04]}, "with_spin_orbit": {"sizes_of_spin_moments_μB": {"Mn": 4.51}}, "without_it_on_the_same_k_points": {"sizes_of_spin_moments_μB": {"Mn": 4.51}}, "list_of_orders": [{"order": "the ground state's order (spins opposed in none of the Mn–Mn pairs at 3.89 Å, all at 7.15 Å and all at 9.03 Å)", "energy_meV_per_magnetic_atom": -0.6}, {"order": "spins opposed in none of the Mn–Mn pairs at 3.89 Å, half at 7.15 Å and all at 9.03 Å", "energy_meV_per_magnetic_atom": -0.5}, {"order": "spins opposed in none of the Mn–Mn pairs at 3.89 Å, none at 7.15 Å and all at 9.03 Å", "energy_meV_per_magnetic_atom": -0.4}, {"order": "spins opposed in none of the Mn–Mn pairs at 3.89 Å, all at 7.15 Å and none at 9.03 Å", "energy_meV_per_magnetic_atom": -0.3}, {"order": "parallel spins", "energy_meV_per_magnetic_atom": 0}, {"order": "spins opposed in all of the Mn–Mn pairs at 3.89 Å, half at 7.15 Å and half at 9.03 Å", "energy_meV_per_magnetic_atom": 1.4}]}, "ground_state": {"method": "r²SCAN+U+rVV10", "program": "dft", "energy_above_hull_meV_per_atom": 32}, "notes_on_the_results": {"notes": ["By their coarse meshes of k-points, the list's energies can be several meV off.", "The crystal's relaxation moved far from the starting structure.", "Spins are parallel out to 3.89 Å, and opposed in all of the Mn–Mn pairs at 7.15 Å and in none at 7.78 Å. The spins form (010) layers 1.6 to 7.2 Å apart, two up and two down.", "This is the lowest state found from 11 collinear starts. The list's distances and energies, per Mn, are from rougher runs with fewer k-points, on the structure relaxed from parallel spins. With the full k-points, and relaxed only where that promised a gain, this state lies 0.6 meV per Mn below parallel spins. Relaxing this order promised next to no gain, so its structure is the one to which the parallel start relaxed. The list leaves out further states, from −0.2 up.", "The ground state's band edges weren't searched for again with spin–orbit coupling, so its gap with that may be too wide."]}}